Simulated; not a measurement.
{"formula": "C11H8AgN3O3S", "space_group": "P-1", "property": "orbital make-up of the electronic states", "method": {"name": "r²SCAN+rVV10, with Löwdin's projections of the states", "program": "our DFT code", "known_error": "In our tests on 61 crystals, our DFT code and VASP agreed within 0.05 eV on a centre and 1 point on a share nine times in ten, but another choice of orbitals often changes a share by 10 to 60% of itself, and typically moves a centre by 0.1 eV, or by 0.3 for an early metal's d and 0.7 for a metal's p."}, "notes": ["Our DFT code projects the states on free atoms' orbitals, made orthogonal by Löwdin's method, and our own script averages over energy, so counts and shares are approximate.", "A shell's centre is the mean energy of the middle 80% of its filled states, over all its element's atoms, and its marks are the means around their 10% and 90% points. Its count includes its share of the bonds, so a formally empty shell has one too.", "Energies are from the valence-band top, and states are counted down to −12 eV. A shell may have gaps between its marks, so its centre is a mean and needn't be a level. Weight in a distant band can pull a mark far out, and the centre too.", "The shares of the highest filled and the lowest empty state are means over any states that are degenerate with them. Those within 0.3 eV can differ, since a flatter band nearby can outweigh that state.", "The rest of the states lies in shells that aren't named, such as most elements' outer s, or in no orbital, as between the atoms. Most metals' empty p shells aren't projected on, so their neighbours' counts and shares take in part of that weight.", "The remaining notes are on the crystal's structure and ground state.", "r²SCAN+rVV10 puts Cu's and Ag's filled d levels too high, so such a compound's gap is typically 0.6 to 1.1 eV too narrow, and can close."], "caution": "Some of these results are doubtful; see the notes after them.", "structure": {"cell": {"a": 7.231, "b": 7.72, "c": 11.355, "alpha": 70.33, "beta": 82.07, "gamma": 71.03}, "sites": [["Ag", "2i", 0.064, 0.3128, 0.4264], ["C", "2i", 0.2158, 0.3586, 0.7769], ["C", "2i", 0.1884, 0.8808, 0.1964], ["C", "2i", 0.2003, 0.8028, 0.1013], ["C", "2i", 0.241, 0.8887, 0.3975], ["C", "2i", 0.261, 0.7693, 0.314], ["C", "2i", 0.2977, 0.0803, 0.6716], ["C", "2i", 0.2884, 0.6047, 0.1276], ["C", "2i", 0.3267, 0.1747, 0.8445], ["C", "2i", 0.3675, 0.0312, 0.7906], ["C", "2i", 0.349, 0.5724, 0.3403], ["C", "2i", 0.3621, 0.4912, 0.2456], ["O", "2i", 0.1049, 0.793, 0.8225], ["O", "2i", 0.2213, 0.2335, 0.1069], ["O", "2i", 0.2959, 0.8196, 0.5061], ["N", "2i", 0.1493, 0.3976, 0.6646], ["N", "2i", 0.1582, 0.0802, 0.3385], ["N", "2i", 0.1913, 0.2576, 0.6116], ["H", "2i", 0.1464, 0.8892, 0.0088], ["H", "2i", 0.1777, 0.4796, 0.813], ["H", "2i", 0.2971, 0.5388, 0.0558], ["H", "2i", 0.3217, 0.9761, 0.6221], ["H", "2i", 0.3738, 0.1506, 0.9365], ["H", "2i", 0.4111, 0.4841, 0.4306], ["H", "2i", 0.4514, 0.8848, 0.8374], ["H", "2i", 0.4327, 0.3381, 0.2638], ["S", "2i", 0.1037, 0.1241, 0.1951]], "relaxed_in": "r²SCAN+rVV10", "starting_structure": "a measured one from the Crystallography Open Database"}, "values": {"filled_shells": {"Ag 4d": {"electrons_per_atom": 9.8, "centre_eV": -1.63, "lower_mark_eV": -3.5, "upper_mark_eV": -0.4}, "C 2p": {"electrons_per_atom": 2.7, "centre_eV": -5.24, "lower_mark_eV": -9.7, "upper_mark_eV": -1.7}, "O 2p": {"electrons_per_atom": 4.7, "centre_eV": -3.45, "lower_mark_eV": -6.9, "upper_mark_eV": -0.9}, "N 2p": {"electrons_per_atom": 3.3, "centre_eV": -4.21, "lower_mark_eV": -8.6, "upper_mark_eV": -0.6}, "H 1s": {"electrons_per_atom": 0.7, "centre_eV": -6.16, "lower_mark_eV": -9.9, "upper_mark_eV": -3.5}, "S 3p": {"electrons_per_atom": 1.5, "centre_eV": -7.31, "lower_mark_eV": -10.4, "upper_mark_eV": -4.1}}, "shares_within_0.3_eV_of_the_valence_band_top_percent": {"Ag 4d": 50, "N 2p": 28, "C 2p": 6, "O 2p": 2, "H 1s": 1, "the rest": 12}, "shares_within_0.3_eV_of_the_conduction_band_bottom_percent": {"C 2p": 49, "N 2p": 43, "O 2p": 2, "Ag 4d": 1, "the rest": 4}, "shares_of_the_highest_filled_state_percent": {"Ag 4d": 47, "N 2p": 31, "C 2p": 6, "O 2p": 2, "H 1s": 1, "the rest": 13}, "shares_of_the_lowest_empty_state_percent": {"C 2p": 53, "N 2p": 38, "O 2p": 4, "the rest": 5}}, "ground_state": {"method": "r²SCAN+rVV10", "program": "our DFT code", "energy_above_hull_meV_per_atom": 323, "magnetic_order": "none"}, "notes_on_the_results": {"notes": ["What a shell has below the lowest energy that is counted, as in the 2s bands of N, O and F, is left out, so its count can be short. That limit may run through a band here, so the marks and centres of S 3p may depend on it."]}, "run_times": {"this_property": ["Our DFT code, r²SCAN+rVV10 single point with density of states (54 atoms, 48 k-points, 384-point k-mesh for the density of states): 4.2 min on 16 vCPUs (Intel Xeon)."]}}